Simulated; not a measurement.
{"formula": "CaLa3Se4", "space_group": "Pm-3m", "property": "orbital make-up of the electronic states", "method": {"name": "r²SCAN+rVV10, with Löwdin's projections of the states", "program": "our DFT code", "known_error": "In our tests on 61 crystals, our DFT code and VASP agreed within 0.05 eV on a centre and 1 point on a share nine times in ten, but another choice of orbitals often changes a share by 10 to 60% of itself, and typically moves a centre by 0.1 eV, or by 0.3 for an early metal's d and 0.7 for a metal's p."}, "notes": ["Our DFT code projects the states on free atoms' orbitals, made orthogonal by Löwdin's method, and our own script averages over energy, so counts and shares are approximate.", "A shell's centre is the mean energy of the middle 80% of its filled states, over all its element's atoms, and its marks are the means around their 10% and 90% points. Its count includes its share of the bonds, so a formally empty shell has one too.", "Energies are from the Fermi level, and states are counted down to −12 eV, or −17 for La 5d and Se 4p. A shell may have gaps between its marks, so its centre is a mean and needn't be a level. Weight in a distant band can pull a mark far out, and the centre too.", "Densities of states are of both spins, and are converged to about 5%, except beside narrow peaks and in dips. Those at the Fermi level are averaged over about 0.1 eV, so beside a steep edge they take in its tail.", "The rest of the states lies in shells that aren't named, such as most elements' outer s, or in no orbital, as between the atoms. Most metals' empty p shells aren't projected on, so their neighbours' counts and shares take in part of that weight.", "The empty d shell of Ca is projected on for the shares, and not for the counts.", "The d shells of Ca and La are wide enough to take in part of the neighbours' states, so their weight in the filled states and at the Fermi level can be too high.", "The f shell of La is empty in the free atom, so its count is mixed in from other states, and its weight in the filled states and at the Fermi level depends much on the projection.", "These states are calculated without spin–orbit coupling, which would split Se 4p."], "structure": {"cell": {"a": 6.049}, "sites": [["Ca", "1a", 0, 0, 0], ["La", "3c", 0, 0.5, 0.5], ["Se", "1b", 0.5, 0.5, 0.5], ["Se", "3d", 0.5, 0, 0]], "relaxed_in": "r²SCAN+rVV10", "starting_structure": "a calculated one from the Alexandria database"}, "values": {"filled_shells": {"La 5d": {"electrons_per_atom": 2.2, "centre_eV": null, "lower_mark_eV": null, "upper_mark_eV": -0.3}, "La 4f": {"electrons_per_atom": 0.2, "centre_eV": -2.49, "lower_mark_eV": -4.7, "upper_mark_eV": -0.1}, "Se 4p": {"electrons_per_atom": 4.6, "centre_eV": -4.5, "lower_mark_eV": -5.4, "upper_mark_eV": -3.8}}, "states_at_the_fermi_level_per_eV_per_atom": 0.47, "mean_states_per_eV_per_atom_in_ranges_from_the_fermi_level": {"−1.5 to 0 eV": 0.25, "−0.3 to 0 eV": 0.4, "0 to 0.3 eV": 0.58, "0 to 1.5 eV": 1.27}, "shares_at_the_fermi_level_percent": {"La 5d": 62, "La 4f": 16, "Ca 3d": 10, "Se 4p": 6, "the rest": 6}, "states_at_the_fermi_level_per_eV_per_atom_of_its_element": {"Ca 3d": 0.38, "La 5d": 0.78, "La 4f": 0.2, "Se 4p": 0.053}}, "ground_state": {"method": "r²SCAN+rVV10", "program": "our DFT code", "energy_above_hull_meV_per_atom": 33, "magnetic_order": "none"}, "notes_on_the_results": {"notes": ["Part of La 5d lies far down, among the s bands, which pull its lower mark down to −9.8 eV, and can pull its centre too, which comes out at −3.47 eV, so neither is given as a value.", "Within 1.5 eV of the Fermi level the density of states, per eV and atom and averaged over about 0.1 eV, is highest (5.51) at the upper end of that range. Within 1.5 eV of the Fermi level it is lowest (0.056) at the lower end of that range."]}, "run_times": {"this_property": ["Our DFT code, r²SCAN+rVV10 single point with density of states, 2 runs (8 atoms, 6×6×6 k-mesh, 11×11×11 k-mesh for the density of states): 25 to 31 s each on 4 vCPUs (AMD EPYC).", "Of these, the runs added for the analysis of the shells (methods run: r²SCAN+rVV10) used 2.1 vCPU-minutes.", "Of these, the runs added for the analysis of the Fermi level (methods run: r²SCAN+rVV10) used 1.7 vCPU-minutes.", "A calculation may also rest on runs that weren't added for it."]}}